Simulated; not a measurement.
{"formula": "Hf2Mn3Fe", "space_group": "R-3m", "property": "magnetic moments under pressure", "method": {"name": "r²SCAN, from cells of slightly less and more volume with the shape and atoms relaxed, at 0 K", "program": "dft", "known_error": "In our tests of r²SCAN on three strongly magnetic metals, the net moment's fall with pressure was within 12% of the measured one in two of them, but three times too small in YFe₂, and in 29 crystals whose d ln m/d ln V was 1 or more, another meta-GGA found no magnetic order in half, and typically differed by a factor of two in the rest."}, "notes": ["r²SCAN can give V, Cr or Mn moments that are too large, or that the real metal lacks, and may then make it far too soft. In one test, on ten metals in which a third or more of the atoms were of those elements and had at least 1 μB, three bulk moduli were 24 to 43% below the measured ones, and the rest within 18%.", "The values leave out spin–orbit coupling.", "The remaining notes are on the crystal's structure and ground state.", "r²SCAN puts the magnetic metals Cr, Fe and Co too low in energy beside many of their compounds, so one that has been made can seem unstable, most of all where that element is among its competing phases.", "A non-collinear magnetic order, of which none was calculated, may be lower.", "r²SCAN can give a metal moments that are too large, or that the real one lacks, and can choose the wrong order."], "caution": "The crystal's structure or ground state is in some doubt; see the notes after the results.", "values": {"log_moment_slope_with_log_volume": 1.64, "hydrostatic_bulk_modulus_GPa": 105}, "structure": {"cell": {"a": 5.05, "c": 12.414}, "sites": [["Hf", "6c", 0, 0, 0.3742], ["Mn", "9d", 0.5, 0, 0.5], ["Fe", "3a", 0, 0, 0]], "relaxed_in": "r²SCAN", "starting_structure": "a calculated one from the Alexandria database"}, "ground_state": {"method": "r²SCAN", "program": "dft", "energy_above_hull_meV_per_atom": 72, "magnetic_order": "antiferromagnetic"}, "notes_on_the_results": {"notes": ["With 2% less and more volume (steps of 0.02 in ln V), and the shape and atoms relaxed, in the same magnetic order, the pressure changes by +2.20 and −2.00 GPa, which is a bulk modulus of 105 GPa. Each 1% of volume changes a by 0.35% and c by 0.29%.", "The integral of the spin density's size, which is 2.03 μB per atom, changes by −3.33% when squeezed and by +3.23% when stretched, so d ln m/d ln V is 1.64.", "The remaining notes are on the crystal's structure and ground state.", "In its magnetic order, a distortion strains the crystal by up to 1.1% and shifts atoms by up to 0.09 Å, which is averaged out in the structure that is given."]}, "run_times": {"this_property": ["r²SCAN relaxation in a fixed cell, 7 runs (12 atoms, 490 k-points, spin-polarised): from 65 s (2 steps) to 2.0 min (4 steps) on 16 vCPUs (AMD EPYC), summing to 11 min."]}}